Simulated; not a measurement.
{"formula": "SiO2", "space_group": "P6_522", "property": "effective masses", "method": {"name": "r²SCAN without spin–orbit coupling or phonons, as the bare bands' conductivity masses, averaged over each edge's carriers at 300 K", "program": "The DFT code and BoltzTraP2 26.3.1", "known_error": "We have no test on bands as narrow as its holes', whose masses depend strongly on the functional, and whose real carriers often hop as small polarons, while in our tests the electrons' masses of 12 semiconductors were 8% off HSE06's."}, "notes": ["A carrier's mass is the harmonic mean over directions.", "The distance to the next band is the least at one k-point, among the states within 0.1 eV of the edge.", "Coordinates of k are in the reciprocal axes of the conventional cell.", "The remaining notes are on the crystal's structure and ground state.", "The gap in r²SCAN is typically 20 to 30% too narrow, by our tests."], "caution": "The crystal's structure or ground state is in some doubt; see the notes after the results.", "values": {"electron_mass_mₑ": 0.63, "electron_masses_by_direction_mₑ": {"in the ab plane": 0.63, "along c": 0.62}, "electron_density_of_states_mass_mₑ": 0.63, "effective_density_of_conduction_states_at_300_K_per_cm3": 1.2e+19, "conduction_bottom_at": "Γ", "distance_to_the_next_conduction_band_eV": 2.42, "hole_mass_mₑ": 12, "hole_masses_by_direction_mₑ": {"in the ab plane": 13, "along c": 9.4}, "hole_density_of_states_mass_mₑ": 20, "effective_density_of_valence_states_at_300_K_per_cm3": 2.2e+21, "valence_top_at": "near k = (0.33, 0.33, 0.39)", "distance_to_the_next_valence_band_eV": 0.0}, "measured": ["Measured on SiO2 (amorphous): electron mass 0.5 m_e (film, tunnelling effective mass, thermally grown thin oxide, Fowler-Nordheim tunnelling)."], "structure": {"cell": {"a": 7.298, "c": 7.016}, "sites": [["Si", "6b", 0.2332, 0.4664, 0.75], ["O", "6a", 0.3171, 0, 0], ["O", "6b", 0.6126, 0.2252, 0.75]], "relaxed_in": "r²SCAN", "starting_structure": "a calculated one from the Alexandria database"}, "ground_state": {"method": "r²SCAN", "program": "dft", "energy_above_hull_meV_per_atom": 20, "magnetic_order": "none"}, "notes_on_the_results": {"notes": ["The remaining notes are on the crystal's structure and ground state.", "The crystal lies 20 meV per atom above another structure of this formula, a measured one (COD 9005017) in space group P3_221."]}, "run_times": {"this_property": ["r²SCAN single point with band energies (18 atoms, 4×4×4 k-mesh, bands at 28 k-points): 22 s on 4 vCPUs (Intel Xeon).", "r²SCAN single point with band energies, 4 runs (18 atoms, 4×4×4 k-mesh): from 14 s (bands at 141 k-points) to 43 s (bands at 320 k-points) on 16 vCPUs (Intel Xeon), summing to 1.9 min.", "BoltzTraP2, band interpolation and Boltzmann transport (18 atoms, 8 bands, 272 irreducible k-points): 4 s on 4 vCPUs (AMD EPYC).", "Together these used 32 vCPU-minutes."]}}